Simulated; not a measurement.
{"material": "bilayer MnBi₂Se₄", "family": "van der Waals bilayers", "design": {"layer": "MnBi2Se4"}, "joint": "bilayer MnBi₂Se₄", "method": "Two layers in vacuum, at 0 K, with their atoms and lattice relaxed in r²SCAN+rVV10 (PAW, 500 eV, and 700 eV for the lattice). They are also pressed up to 1.2 Å closer and relaxed again, and the lower minimum is kept. Stiffnesses are those between the layers' centres of mass, with each plane of atoms free to move as a whole, and that for shear is the mean of two directions. The parted layers keep the joint's lattice. Where a crystal has two unlike gaps that alternate, only one is calculated. Band gaps are found on a k-mesh, where any spin–orbit shift is r²SCAN's, and any shift to HSE06 is interpolated from a mesh that may be coarser. Energies and forces have no spin–orbit coupling or dipole correction. No other stacking, magnetic order or charge-density wave is sought.", "check_against_measurements": {"summary": "Against the shear modes of few-layer graphene, hBN and 18 stacks of chalcogenides, measured by Raman scattering or pump and probe, the mean shear stiffness was 38% off in a change between two of them, and it met the check's bar only without Bi₂Te₃ (Zhao et al., 2014), which had been set aside beforehand. It was too low in every case, and by 26 to 62% in the tellurides, among them MnBi₂Te₄ (Bartram et al., 2022), the only magnet or ternary, and one crystal's softer direction was threefold off (Froehlicher et al., 2017). Against breathing modes the normal stiffness was too low in 17 of 20 crystals, and most of its error is from Bi₂Te₃ and MnBi₂Te₄, whose measurements others contradict. The gap was 0.15 Å wider on average than 26 bulk crystals' (Crystallography Open Database), or 0.08 Å without the four whose outermost atoms are pnictogens. The work of separation missed its bar, and at 0.19 J/m² off in a change did no better than predicting none.", "properties": {"shear stiffness": {"bar": "met", "least_change_taken_as_resolved": "40%"}, "normal stiffness": {"bar": "missed, with an error in a change of 76% on all 20 crystals, against a bar of 28%, and 104% for predicting no change", "least_change_taken_as_resolved": "80%"}, "gap between the layers": {"bar": "missed, with an error in a change of 0.33 Å, against a bar of 0.15, and 0.64 for predicting no change", "least_change_taken_as_resolved": "0.35 Å"}}, "failed": {"work of separation": "an error in a change of 0.19 J/m², against a bar of 0.10 and 0.19 for predicting no change"}}, "start": "The layers began as they lie in a library's structure of the crystal, which a learned potential had relaxed. The library doesn't list that structure as measured. Their gap began at 4.38 Å. Once relaxed, they were pressed 1.2 Å closer and relaxed again, which led to the same energy, within 0.002 J/m².", "spins": "The spins began parallel. The cell's moment is 10.00 μB.", "k_mesh": [15, 15], "values": {"normal_stiffness_GPa_per_nm": 36.6, "breathing_mode_per_cm": 14.9, "breathing_mode_share_of_rigid_motion": 0.99, "shear_stiffness_GPa_per_nm": 15.2, "shear_modes_per_cm": [9.6, 9.6], "gap_between_outermost_nuclei_angstrom": 2.893, "nearest_atoms": "Se–Se", "nearest_distance_angstrom": 3.72, "work_of_separation_J_per_m2": 0.294, "rigid_pull_angstrom_and_J_per_m2": [[-0.3645, 0.0386], [-0.1845, 0.0085], [-0.0045, 0.0], [0.1755, 0.0058], [0.3555, 0.0204], [0.5355, 0.0399], [0.7155, 0.0617], [0.8955, 0.0838], [1.0755, 0.1051]], "one_layer_as_it_lies_in_the_joint": {"method": "HSE06 without spin–orbit coupling", "band_gap_eV": 1.39}, "bilayer": {"method": "HSE06 without spin–orbit coupling", "band_gap_eV": 1.3}}, "structure_before_relaxing": {"lattice_angstrom": [[4.112, 0.0, 0.0], [-2.056, 3.5611, 0.0], [0.0, 0.0, 38.88]], "symbols": ["Mn", "Se", "Bi", "Se", "Bi", "Se", "Se", "Mn", "Se", "Bi", "Se", "Bi", "Se", "Se"], "positions_angstrom": [[0.0, 0.0, 12.211], [0.0, 2.374, 10.802], [2.056, 1.187, 8.762], [2.056, 1.187, 13.621], [0.0, 2.374, 15.66], [0.0, 0.0, 7.171], [0.0, 0.0, 17.251], [2.056, 1.187, 26.669], [0.0, 0.0, 25.259], [0.0, 2.374, 23.22], [0.0, 2.374, 28.078], [0.0, 0.0, 30.118], [2.056, 1.187, 21.629], [2.056, 1.187, 31.709]], "layer": [0, 0, 0, 0, 0, 0, 0, 1, 1, 1, 1, 1, 1, 1]}, "structure": {"lattice_angstrom": [[4.0521, 0.0, 0.0], [-2.026, 3.5092, 0.0], [0.0, 0.0, 37.8]], "symbols": ["Mn", "Se", "Bi", "Se", "Bi", "Se", "Se", "Mn", "Se", "Bi", "Se", "Bi", "Se", "Se"], "positions_angstrom": [[0.0, 0.0, 12.409], [0.0, 2.339, 10.98], [2.026, 1.17, 8.945], [2.026, 1.17, 13.837], [0.0, 2.339, 15.869], [0.0, 0.0, 7.364], [0.0, 0.0, 17.456], [2.026, 1.17, 25.396], [0.0, 0.0, 23.967], [0.0, 2.339, 21.935], [0.0, 2.339, 26.825], [0.0, 0.0, 28.859], [2.026, 1.17, 20.349], [2.026, 1.17, 30.441]], "layer": [0, 0, 0, 0, 0, 0, 0, 1, 1, 1, 1, 1, 1, 1]}, "run_times": ["r²SCAN+rVV10 relaxation of the lattice in the DFT code, 2 runs (14 atoms): 354 to 451 s each on 16 vCPUs (AMD EPYC).", "r²SCAN+rVV10 relaxation, 3 runs (7 to 14 atoms): 38 to 45 s each on 16 vCPUs (AMD EPYC).", "r²SCAN+rVV10 single points, 90 runs (14 atoms): 17 to 315 s each on 16 vCPUs (AMD EPYC, Intel Xeon).", "r²SCAN+rVV10 band edges, 4 runs (7 to 14 atoms): 17 to 29 s each on 16 vCPUs (AMD EPYC, Intel Xeon).", "HSE06 band edges, 2 runs (7 to 14 atoms): 238 to 2,199 s each on 16 vCPUs (AMD EPYC, Intel Xeon)."]}